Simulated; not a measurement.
{"formula": "YZr2Zn", "space_group": "P4mm", "property": "relaxed structure and formation energy", "method": {"name": "r²SCAN", "program": "dft", "known_error": "On alloys and other crystals with few anions or none in our tests, it missed measured formation enthalpies by 0.05 eV per atom and volumes by 1.5% on average. Its competing phases and elements may have used any of our builds. Put on one zero, their energies agreed within 0.13 meV per atom in nine of ten, but about one magnetic run in fifty ended in another state."}, "notes": ["A learned potential took the relaxation's first steps, and DFT finished it. No distortion of lower symmetry was looked for, except any that an order of spins or orbitals brings, so the crystal may be unstable against one.", "The hull is built from a list of measured and predicted phases of these elements, in the same method. Most of those were relaxed by a learned potential and then loosely by DFT, which in a few left the potential's cell as it was.", "In our tests the cohesive energies of 22 transition metals missed by 0.4 eV per atom on average, and a compound carries its elements' errors in proportion.", "The states at the Fermi level are averaged over about 0.1 eV.", "A label such as Zr1 counts that element's sites, in the structure's order.", "The formation energy is relative to hcp Y (ferromagnetic in r²SCAN, unlike the real metal; the moments lower that metal by about 40 meV per Y atom), ω-Zr (lower in r²SCAN than its usual form) and hcp Zn.", "Our list of phases has no other structure of this formula, so none was compared."], "caution": "Some of these results are doubtful; see the notes after them.", "structure": {"cell": {"a": 3.352, "c": 8.238}, "sites": [["Y", "1a", 0, 0, 0], ["Zr", "1a", 0, 0, 0.4402], ["Zr", "1b", 0.5, 0.5, 0.6922], ["Zn", "1b", 0.5, 0.5, 0.2397]], "relaxed_in": "r²SCAN", "before_relaxation": {"source": "a calculated one from the Alexandria database", "space_group": "P4mm", "cell": {"a": 3.333, "c": 8.294}, "sites": [["Y", "1a", 0, 0, 0], ["Zr", "1a", 0, 0, 0.449], ["Zr", "1b", 0.5, 0.5, 0.7024], ["Zn", "1b", 0.5, 0.5, 0.2416]]}}, "values": {"formation_energy_eV_per_atom": -0.112, "energy_above_hull_meV_per_atom": 80, "cohesive_energy_eV_per_atom": 4.36, "band_gap_eV": 0.0, "states_at_fermi_level_per_eV_per_atom": 0.84, "unenhanced_sommerfeld_coefficient_mJ_per_K2_per_mol_of_atoms": 1.98, "density_g_per_cm3": 6.04, "volume_Å3_per_atom": 23.15, "magnetic_order": "ferromagnetic", "kind_of_order_is_decided_in_this_method": false, "net_moment_μB_per_formula_unit": 0.57, "dimensions_of_bonding": 3, "is_polar": true, "nearest_neighbours_Å": {"Zr–Zn": 2.89, "Y–Zn": 3.09, "Zr–Zr": 3.15}, "neighbours": {"Y": "4 Zn at 3.09 Å, 4 Y at 3.35 Å and 5 Zr (4 at 3.47 and 1 at 3.63 Å)", "Zr1": "4 Zn at 2.89 Å, 8 Zr (4 at 3.15 and 4 at 3.35 Å) and 1 Y at 3.63 Å", "Zr2": "8 Zr (4 at 3.15 and 4 at 3.35 Å) and 4 Y at 3.47 Å", "Zn": "4 Zr at 2.89 Å and 4 Y at 3.09 Å"}, "shortest_distances_of_other_pairs_Å": {"Zn–Zn": 3.35}, "lowest_mixture_of_other_formulas": [{"formula": "YZn", "space_group": "Pm-3m", "share_of_atoms": 0.5, "formation_energy_eV_per_atom": -0.385, "structure_is_from": "the Materials Project"}, {"formula": "Zr", "share_of_atoms": 0.5}], "energy_above_that_mixture_meV_per_atom": 80}, "notes_on_the_results": {"notes": ["The magnetic order is undecided, since the lowest states are too close to rank with confidence. DFT often gives a metal weak moments that the real one lacks, so this one's may not be real."]}, "run_times": {"relaxation_and_ground_state": ["The learned potential PET-MAD, first guess at the structure, which DFT may not use (4 atoms): 16 s on 4 vCPUs (Intel Xeon).", "r²SCAN single point, 10 runs: from 8 s (4 atoms, 384 k-points, light settings) to 97 s (8 atoms, 192 k-points, spin-polarised, light settings) on 4 vCPUs, summing to 4.5 min.", "r²SCAN single point, 2 runs (spin-polarised): 24 s (8 atoms, 1,156 k-points) and 2.1 min (16 atoms, 108 k-points, light settings) on 16 vCPUs (Intel Xeon).", "r²SCAN relaxation (4 atoms, 384 k-points, spin-polarised, 5 steps): 20 s on 4 vCPUs (Intel Xeon).", "r²SCAN relaxation, 3 runs (spin-polarised): from 21 s (4 atoms, 2,312 k-points, 5 steps) to 49 s (8 atoms, 1,156 k-points, 4 steps) on 16 vCPUs (Intel Xeon), summing to 95 s.", "r²SCAN single point with band energies (4 atoms, 2,312 k-points, bands at 234 k-points, spin-polarised): 28 s on 16 vCPUs (Intel Xeon).", "Together these used 93 vCPU-minutes."]}}